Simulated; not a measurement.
{"formula": "RbCdVCl6", "space_group": "C2", "property": "magnetic ground state among collinear orders", "method": {"name": "r²SCAN+U+rVV10 (U = 1 eV on V)", "program": "dft", "known_error": "On oxides and halides with a U in our tests, it told rightly whether a magnet has a net moment or is an antiferromagnet in 158 of 184, missed measured ordered moments by 0.3 μB on average, and gave an order to 10 of 11 that really have none. Its competing phases and elements may have used any of our builds. Put on one zero, their energies agreed within 0.13 meV per atom in nine of ten, but about one magnetic run in fifty ended in another state."}, "notes": ["The moments are spins alone, and a site's is that within a sphere whose radius is about 0.4 of its atom's shortest bond.", "The crystal's structure is within 0.1 Å of space group P312.", "In our tests on five chlorides and bromides, the gap in r²SCAN with a U was up to 1.5 eV too narrow.", "With a U, an order of the d orbitals can distort a crystal far more than it really does."], "caution": "Some of these results are doubtful; see the notes after them.", "values": {"magnetic_order": "antiferromagnetic", "kind_of_order_is_decided_in_this_method": true, "net_moment_μB_per_formula_unit": 0.0, "site_moments_μB": {"V": [1.75, -1.75]}, "list_of_orders": [{"order": "spins opposed in all of the V–V pairs at 6.53 Å, half at 6.55 Å and all at 7.08 Å", "energy_meV_per_magnetic_atom": -0.6}, {"order": "the ground state's order (spins opposed in none of the V–V pairs at 6.53 Å, all at 6.55 Å and all at 7.08 Å)", "energy_meV_per_magnetic_atom": -0.6}, {"order": "spins opposed in none of the V–V pairs at 6.53 Å, all at 6.55 Å and none at 7.08 Å", "energy_meV_per_magnetic_atom": -0.6}, {"order": "spins opposed in all of the V–V pairs at 6.53 Å, half at 6.55 Å and none at 7.08 Å", "energy_meV_per_magnetic_atom": -0.6}, {"order": "parallel spins", "energy_meV_per_magnetic_atom": 0}]}, "structure": {"cell": {"a": 6.534, "b": 11.366, "c": 7.077, "beta": 90.28}, "sites": [["Rb", "2a", 0, 0, 0], ["Cd", "2b", 0, 0.3337, 0.5], ["V", "2b", 0, 0.6671, 0.5], ["Cl", "4c", 0.1228, 0.5124, 0.7032], ["Cl", "4c", 0.1647, 0.8072, 0.7004], ["Cl", "4c", 0.2015, 0.1771, 0.6971]], "relaxed_in": "r²SCAN+U+rVV10 (U = 1 eV on V)", "starting_structure": "a calculated one from the Alexandria database"}, "ground_state": {"method": "r²SCAN+U+rVV10", "program": "dft", "energy_above_hull_meV_per_atom": 34}, "notes_on_the_results": {"notes": ["By their coarse meshes of k-points, the list's energies can be several meV off.", "The lowest orders that were compared lie within 1 meV per magnetic atom of each other, so in this method the crystal would order only below about 10 K, if at all, unless other pairs of spins couple more strongly.", "The crystal's relaxation began in space group P312 with 9 atoms in the primitive cell, and didn't keep that symmetry.", "Spins are parallel out to 6.53 Å, and opposed in all of the V–V pairs at 6.55 Å and in all at 7.08 Å. With its spins parallel, the net moment is 2.00 μB per formula unit, which counts the spin outside the spheres too.", "This is the lowest state found from seven collinear starts. The list's distances and energies, per V, are from rougher runs with fewer k-points, on the structure relaxed from parallel spins. With the full k-points, and relaxed only where that promised a gain, this state lies 0.6 meV per V below parallel spins. Relaxing this order promised next to no gain, so its structure is the one to which the parallel start relaxed. The list leaves out further states, from −0.1 up.", "The electrons with a U may settle in several states, and this is the lowest that a search found in this cell. The orbitals with a U have less symmetry than the starting structure, and the atoms were free to follow. A run that starts from free atoms' orbitals, with high parallel spins, ends instead in a metal. That lies 43 meV per atom above the lowest state that a search of the orbitals finds, with both on a starting guess that a learned potential had relaxed and DFT hadn't."]}}